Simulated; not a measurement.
{"formula": "Fr2LiAlAs2", "space_group": "Ibam", "property": "refractive index and optical absorption", "method": {"name": "r²SCAN+rVV10 by independent particles, moved to HSE06's gap, without excitons, local fields, phonons or spin–orbit coupling", "program": "dft", "known_error": "In our tests on 54 crystals with direct gaps over 1.2 eV, it missed the refractive index measured below the gap by 3% on average, while Abbe numbers were about a quarter too high, and absorption near the edge was often only half the measured."}, "notes": ["Local fields would lower the index and the absorption most for light polarised perpendicular to its layers. In our tests on four layered semiconductors, that index less the one within the layers was 0.2 to 0.6 too high, so a large birefringence may be half the real one, and a small one many times too small or of the wrong sign.", "The onsets share the error of HSE06's gap. In our tests on 150 semiconductors to which it gave 1 to 4 eV, HSE06 missed the measured gap by 0.3 eV on average, and was up to about 1 eV too narrow in ionic ones.", "The remaining notes are on the crystal's structure and ground state.", "Nearly all the compounds of Fr from which the hull is built are copies of like elements' compounds, so a missing competing phase is likelier than usual.", "The gap in r²SCAN+rVV10 is typically 20 to 30% too narrow, by our tests."], "caution": "Some of these results are doubtful; see the notes after them.", "structure": {"cell": {"a": 6.463, "b": 17.416, "c": 6.371}, "sites": [["Fr", "8j", 0.2269, 0.1731, 0], ["Li", "4a", 0, 0, 0.25], ["Al", "4b", 0.5, 0, 0.25], ["As", "8j", 0.2211, 0.4235, 0]], "relaxed_in": "r²SCAN+rVV10", "starting_structure": "a guess, made by putting other elements into another crystal's structure, with its cell estimated from like compounds, by learned potentials and a fit to DFT's volumes"}, "values": {"refractive_index_at_long_wavelengths": 2.69, "electronic_permittivity": 7.26, "refractive_index_at_589_nm": 3.18, "refractive_index_at_589_nm_by_polarisation": {"along a": 3.2, "along b": 3.04, "along c": 3.29}, "birefringence_at_long_wavelengths": 0.125, "birefringence_at_589_nm": 0.248, "abbe_number": null, "onset_of_direct_absorption_at_1_per_μm_eV": 1.9, "onset_above_band_gap_eV": 0.17, "onset_of_direct_absorption_at_10_per_μm_eV": 2.51, "direct_absorption_at_589_nm_per_μm": 2.1, "efficiency_of_an_ideal_solar_cell_0.5_μm_thick_by_direct_absorption_percent": 21.7}, "ground_state": {"method": "r²SCAN+rVV10", "program": "dft", "energy_above_hull_meV_per_atom": 0, "magnetic_order": "none"}, "notes_on_the_results": {"notes": ["Every transition is moved up by 0.18 eV, which makes the least direct gap 1.83 eV, as in HSE06. The band gap in HSE06 is 1.73 eV, and without phonons nothing is absorbed between the two.", "The transition across r²SCAN+rVV10's least direct gap, at Γ, is allowed: its Kane energy 2|p|²/m is 5.91 eV, as a mean over polarisations (8.4 along a, 0.00 along b and 9.3 along c). That is summed over the 2 transitions within about 0.03 eV of the lowest.", "Some polarisation reaches 1 per μm at 1.86 eV, and at 2.35 eV all of them do, a spread of 0.49 eV. By axis, it is first reached at 1.86 eV along a, 2.35 eV along b and 1.89 eV along c.", "Up to 9 eV, the mean ε₂, smoothed by 0.1 eV, has a peak of 12 at 4.7 eV.", "Light of 589 nm lies above the direct gap, so the index there is the real part of a complex one, which we haven't tested and which can change fast with the wavelength. The mean index rises by 0.3845 from 656 to 486 nm, for an Abbe number of 5.7, which doesn't count, since the crystal absorbs at or near those wavelengths.", "Sunlight (AM1.5G) offers 21.5 mA/cm² above the band gap of 1.73 eV, of which a film 500 nm thick on a mirror, with no reflection at its front, absorbs 16.5 by direct transitions. With only the radiative loss of a perfect absorber with that gap, a film's efficiency would be 21.7%.", "Spin–orbit coupling, which is left out, narrows the least direct gap by 0.15 eV, and may move the onsets by as much. The absorption at 589 nm could then be much stronger."]}, "run_times": {"this_property": ["HSE06 single point with band energies (12 atoms, 32 k-points, bands at 7 k-points): 25 s on 32 vCPUs (Intel Xeon).", "r²SCAN+rVV10 single point with independent-particle optics, 2 runs (12 atoms, 72 k-points): 66 s (1 k-point for the optics, 23 empty bands) and 10 min (64 empty bands, k·p interpolation between the k-points) on 4 vCPUs (Intel Xeon).", "Together these used 60 vCPU-minutes."]}}